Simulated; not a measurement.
{"material": "amorphous Sc₂O₃", "defect": "C in place of O", "method": "These results are calculated by density functional theory, in the hybrid HSE06 unless a key names another functional. The film is modelled by 6 periodic cells, with no surface, which were chosen from 11 for a low energy and a wide gap. First the learned potential PET-MAD-S 1.6 quenched them from the melt at about 300 K/ps, with springs to keep hot anions from pairing. r²SCAN then aged each by keeping whichever of over 100 local disturbances lowered it, and r²SCAN+rVV10 relaxed it to zero stress. Plain r²SCAN then relaxed its atoms once more. Each site is a random O atom of a cell. The film only relaxes about the defect, and isn't melted or annealed with it, so an impurity that was there during growth may be bonded otherwise. Our plane-wave PAW DFT code relaxed each charge at fixed volume and spin, first in r²SCAN (500 eV) from distorted starts and from the neighbouring charges' structures, and then in HSE06 (450 eV) from the best of those, at Γ. Spin–orbit coupling and zero-point motion are left out. Charged cells have Kumagai and Oba's correction, and vertical levels that of Gake et al., both in our own code, with the film's dielectric constants from perturbation theory in r²SCAN, at Γ in one to three of its cells.", "known_error": "In our tests, mostly on vacancies, H and main-group guests in oxides and nitrides, a site's thermodynamic level in HSE06 moved by 0.05 eV in VASP at the same structures (root mean square), by 0.2 in a cell four times as large, and by 0.2 with 60% more starts, which moved a mean of six sites by 0.1. Most hardly moved, and a few by 1 eV or more. Those starts moved HSE06's vertical levels by 0.4 eV, and formation energies in both HSE06 and r²SCAN by 0.2, apart from two sites in Si₃N₄. Where we compared them, HSE06's gaps of such cells lay from about 1.5 eV under measured ones (SiO₂ and AlN) to about 1 over (Nb₂O₅), so whether a level near an edge is in a real film's gap isn't settled.", "check_against_measurements": "In HSE06, eleven vertical levels in amorphous oxides were 0.9 eV from measured absorption, photoemission and detrapping energies (root mean square), which misses our bar of 0.6, though an absorption also has the attraction that these leave out. The error in a change was 1.2 eV, against 2.1 for predicting none. HSE06's thermodynamic levels in two silicate glasses failed against redox potentials in melts: under 80% of pairs were in order, and changes were worse than predicting none. A melt compensates each charge and these cells don't, and the errors follow the defect's charge, by about 1 eV for each unit.", "definitions": "A level is the Fermi level at which two relaxed charges are equal in energy, whatever barrier lies between them. A vertical level keeps the atoms of its first charge, and has no attraction between electron and hole. Each method's edges are its own highest filled and lowest empty levels of the same cell with nothing added. They can be tail states, and they and the film's own traps can lie on the miscoordinated atoms that a fast quench leaves. U is the level at which a charge gains an electron less that at which it loses one. It is given only at sites where every carrier is on or beside the defect, so its mean needn't be the difference of the mean levels. A carrier counts as spread if under about half of it lies in a sphere of 15 atoms' volume. So small a cell can't hold a shallow, hydrogen-like state. A state with no unpaired electron is spin-restricted. Each method has its own state of each charge, which is the lowest that it found, except that one with a spread carrier has to be 0.7 eV lower to count, and one with a carrier trapped elsewhere 0.5 eV. Charges that weren't tried can be lower, as the film itself can trap further carriers. A bond is any contact within 0.45 Å of the covalent radii's sum that no third atom bridges at over 80°. Formation energies have the Fermi level at the method's own valence edge, and exchange atoms with graphite and O₂ molecules. They leave out what the glass itself gained, where undoing the defect shows a gain. An atom's spin or share is that in its Voronoi cell.", "charges_tried": ["+2", "+1", "0", "−1", "−2"], "site": "4 of 6", "place_angstrom": [1.84, 0.39, 9.85], "bonds_of_the_O_that_was_there_in_r2scan": "Sc at 1.95, Sc at 1.96, Sc at 2.05 Å", "the_host_cells_atoms_by_number_of_bonds_in_r2scan": {"O": {"3": 13, "4": 43, "5": 7}, "Sc": {"5": 8, "6": 32, "7": 2}}, "structure_before_relaxing_made_from_the_r2scan_host": {"lattice_angstrom": [[11.027, -0.122, -0.189], [-0.12, 10.62, 0.17], [-0.19, 0.171, 10.776]], "positions_angstrom": {"O1": [2.89, 3.08, 10.77], "O2": [1.71, 7.63, 6.31], "O3": [9.1, 9.19, 2.52], "O4": [2.95, 7.36, 9.34], "O5": [10.65, 0.15, 7.75], "O6": [8.34, 1.77, 1.38], "O7": [5.42, 10.42, 2.35], "O8": [5.38, 1.63, 0.07], "O9": [8.6, 3.64, 9.01], "O10": [4.48, 5.34, 0.27], "O11": [9.45, 4.36, 0.92], "O12": [4.14, 10.11, 10.25], "O13": [6.62, 3.95, 1.01], "O14": [6.63, 7.41, 5.62], "O15": [5.94, 8.07, 9.3], "O16": [0.76, 5.6, 4.47], "O17": [7.19, 2.51, 3.78], "O18": [2.58, 1.16, 2.16], "O19": [5.64, 10.41, 7.6], "O20": [5.43, 2.51, 8.28], "O21": [4.78, 2.36, 5.37], "O22": [0.58, 3.05, 1.67], "O23": [3.97, 7.84, 4.57], "O24": [7.42, 6.65, 0.58], "O25": [2.36, 10.09, 7.26], "O26": [10.72, 2.45, 6.21], "O27": [9.4, 1.03, 9.89], "O28": [2.3, 2.55, 6.88], "O29": [0.96, 5.65, 10.34], "O30": [2.12, 5.39, 2.17], "O31": [0.4, 8.61, 9.09], "O32": [4.26, 7.55, 1.46], "O33": [9.73, 8.74, -0.01], "O34": [9.16, 7.34, 4.22], "O35": [3.1, 5.13, 5.84], "O36": [6.96, 10.06, 10.73], "O37": [10.52, 9.24, 5.62], "O38": [3.54, 4.68, 8.58], "O39": [1.35, 8.22, 3.77], "O40": [11.09, 0.06, 1.25], "O41": [9.83, 6.76, 6.66], "O42": [10.41, 6.72, 1.72], "O43": [6.25, 4.98, 9.05], "O44": [6.51, 7.95, 2.59], "O45": [0.88, 5.03, 7.56], "O46": [1.72, 0.42, 4.64], "O47": [4.54, 7.12, 7.3], "O48": [4.6, 2.7, 2.71], "O49": [0.0, 3.03, 9.31], "O50": [5.93, 4.58, 6.08], "O51": [9.88, 0.93, 3.95], "O52": [4.34, 10.42, 4.97], "O53": [9.8, 3.81, 3.63], "O54": [8.12, 8.81, 7.96], "O55": [1.45, 8.19, 0.75], "O56": [7.37, 5.39, 3.35], "O57": [1.94, 3.0, 3.96], "O58": [8.65, 4.44, 6.41], "O59": [4.61, 5.44, 3.57], "O60": [9.11, 6.43, 9.35], "O61": [7.87, 1.87, 6.7], "O62": [7.07, 10.08, 5.03], "Sc63": [2.46, 9.35, 9.08], "Sc64": [-0.14, 10.44, 10.15], "Sc65": [5.54, 8.98, 0.95], "Sc66": [8.99, 9.73, 4.45], "Sc67": [4.95, 6.31, 5.55], "Sc68": [5.68, 6.03, 1.89], "Sc69": [2.48, 6.34, 7.51], "Sc70": [3.37, 0.88, 0.34], "Sc71": [5.64, 3.76, 4.16], "Sc72": [2.7, 3.39, 2.0], "Sc73": [1.22, 3.93, 5.71], "Sc74": [6.25, 1.68, 1.88], "Sc75": [0.05, 4.94, 2.54], "Sc76": [2.6, 6.38, 3.9], "Sc77": [10.13, 2.63, 0.06], "Sc78": [8.93, -0.09, 0.85], "Sc79": [6.15, 0.87, 5.85], "Sc80": [5.58, 9.08, 4.0], "Sc81": [7.86, 8.22, 9.87], "Sc82": [9.63, 1.86, 7.99], "Sc83": [1.66, 4.04, 9.36], "Sc84": [8.2, 3.71, 2.39], "Sc85": [0.03, 7.37, 5.23], "Sc86": [7.08, 3.67, 7.59], "Sc87": [2.77, 6.6, 0.54], "Sc88": [10.04, 8.7, 7.46], "Sc89": [0.25, 8.77, 2.19], "Sc90": [6.23, 8.53, 7.34], "Sc91": [-0.27, 7.25, 10.59], "Sc92": [9.09, 2.5, 4.99], "Sc93": [2.58, 9.24, 5.36], "Sc94": [3.46, 1.41, 4.06], "Sc95": [4.05, 3.46, 6.97], "Sc96": [4.89, 3.71, 10.18], "Sc97": [5.78, 0.57, 9.27], "Sc98": [9.92, 5.15, 7.85], "Sc99": [8.43, 7.24, 2.36], "Sc100": [8.11, 6.07, 5.29], "Sc101": [7.8, 5.11, 10.37], "Sc102": [4.82, 6.47, 9.22], "Sc103": [1.11, 0.87, 6.58], "Sc104": [0.62, 1.41, 3.02], "C105": [1.84, 0.39, 9.85]}}, "gap_in_hse06_ev": 5.51, "gap_in_r2scan_ev": 4.25, "levels": [{"charges": "+2/+1", "above_valence_edge_in_hse06_ev": 3.35, "below_conduction_edge_in_hse06_ev": 2.16, "above_valence_edge_in_r2scan_ev": 2.56}, {"charges": "+1/0", "above_valence_edge_in_hse06_ev": 3.64, "below_conduction_edge_in_hse06_ev": 1.87, "above_valence_edge_in_r2scan_ev": 2.82}, {"charges": "0/−1", "above_valence_edge_in_hse06_ev": 3.56, "below_conduction_edge_in_hse06_ev": 1.95, "above_valence_edge_in_r2scan_ev": 2.68, "notes_on_hse06": ["Here neither charge is the lowest anywhere in the gap."]}, {"charges": "−1/−2", "above_valence_edge_in_hse06_ev": 3.25, "below_conduction_edge_in_hse06_ev": 2.27, "above_valence_edge_in_r2scan_ev": 2.48}, {"charges": "+1/−1", "above_valence_edge_in_hse06_ev": 3.6, "below_conduction_edge_in_hse06_ev": 1.91, "above_valence_edge_in_r2scan_ev": 2.75}, {"charges": "0/−2", "above_valence_edge_in_hse06_ev": 3.4, "below_conduction_edge_in_hse06_ev": 2.11, "above_valence_edge_in_r2scan_ev": 2.58}, {"charges": "+1/−2", "above_valence_edge_in_hse06_ev": 3.48, "below_conduction_edge_in_hse06_ev": 2.03, "above_valence_edge_in_r2scan_ev": 2.66}], "vertical_levels": [{"from_charge": "+2", "to_charge": "+1", "above_valence_edge_in_hse06_ev": 4.47, "below_conduction_edge_in_hse06_ev": 1.05}, {"from_charge": "+1", "to_charge": "+2", "above_valence_edge_in_hse06_ev": 2.08, "below_conduction_edge_in_hse06_ev": 3.44}, {"from_charge": "+1", "to_charge": "0", "above_valence_edge_in_hse06_ev": 4.98, "below_conduction_edge_in_hse06_ev": 0.53}, {"from_charge": "0", "to_charge": "+1", "above_valence_edge_in_hse06_ev": 2.23, "below_conduction_edge_in_hse06_ev": 3.29}, {"from_charge": "−1", "to_charge": "0", "above_valence_edge_in_hse06_ev": 1.66, "below_conduction_edge_in_hse06_ev": 3.86}, {"from_charge": "−1", "to_charge": "−2", "above_valence_edge_in_hse06_ev": 4.3, "below_conduction_edge_in_hse06_ev": 1.21}, {"from_charge": "−2", "to_charge": "−1", "above_valence_edge_in_hse06_ev": 2.23, "below_conduction_edge_in_hse06_ev": 3.28}], "u_by_charge_in_hse06_ev": {"+1": 0.29, "0": -0.08, "−1": -0.32}, "states_in_hse06": [{"charge": "+2", "unpaired_electrons": 2, "carriers": "on or beside the defect", "lowest_of_the_charges_tried_at_fermi_levels": "below 3.35 eV", "formation_energy_in_r2scan_ev": 3.29, "correction_included_in_hse06_ev": 0.33, "bonds_of_the_added_C": "O at 1.27, Sc at 2.18, Sc at 2.38, Sc at 2.50 Å", "new_bonds_between_anions": ["O1–C105 at 1.27 Å"], "atoms_with_most_spin": [{"atom": "C105", "spin": 1.11}, {"atom": "O1", "spin": 0.32, "from_the_added_atom_angstrom": 1.3, "bonds": "C at 1.27, Sc at 2.29, Sc at 2.37 Å"}, {"atom": "Sc64", "spin": 0.14, "from_the_added_atom_angstrom": 2.2, "bonds": "O at 2.06, O at 2.06, O at 2.10, O at 2.16, C at 2.18, O at 2.29 Å"}, {"atom": "Sc70", "spin": 0.14, "from_the_added_atom_angstrom": 2.4, "bonds": "O at 1.97, O at 2.07, O at 2.09, O at 2.16, O at 2.29, C at 2.38 Å"}], "other_minima": [{"uncorrected_energy_over_this_in_hse06_ev": 0.08, "unpaired_electrons": 0}, {"uncorrected_energy_over_this_in_hse06_ev": 0.27, "unpaired_electrons": 0}], "unpaired_electrons_tried_in_either_method": [0, 2], "starts": {"HSE06": 3, "r²SCAN": 20}, "largest_force_ev_per_angstrom": 0.039, "relaxed_positions_of_atoms_that_moved_over_0.15_angstrom": {"O1": [2.6, 1.91, 9.84], "O2": [1.81, 7.53, 6.17], "O4": [2.85, 7.24, 9.27], "O6": [8.15, 1.74, 1.41], "O7": [5.13, 10.26, 2.12], "O10": [3.38, 4.16, 0.29], "O12": [4.11, 9.94, 10.23], "O13": [6.5, 4.13, 1.02], "O24": [7.51, 6.79, 0.57], "O28": [2.35, 2.42, 6.64], "O32": [4.67, 6.79, 0.59], "O44": [6.33, 7.87, 2.52], "O49": [-0.03, 3.18, 9.24], "O55": [1.57, 8.1, 0.8], "O62": [7.03, 10.1, 4.87], "Sc65": [5.67, 8.64, 0.68], "Sc68": [5.85, 5.9, 2.02], "Sc70": [3.67, 0.45, 0.74], "Sc74": [6.19, 1.54, 2.0], "Sc76": [2.52, 6.34, 4.05], "Sc77": [10.16, 2.76, -0.03], "Sc87": [2.65, 6.36, 0.52], "Sc94": [3.36, 1.5, 4.24], "C105": [1.91, 0.85, 9.74]}}, {"charge": "+1", "unpaired_electrons": 1, "carriers": "on or beside the defect", "lowest_of_the_charges_tried_at_fermi_levels": "above 3.35 eV and below 3.48 eV", "formation_energy_in_r2scan_ev": 5.85, "correction_included_in_hse06_ev": 0.1, "bonds_of_the_added_C": "O at 1.34, Sc at 2.14, Sc at 2.38, Sc at 2.86 Å", "new_bonds_between_anions": ["O1–C105 at 1.34 Å"], "atoms_with_most_spin": [{"atom": "C105", "spin": 0.59}, {"atom": "O1", "spin": 0.18, "from_the_added_atom_angstrom": 1.3, "bonds": "C at 1.34, Sc at 2.10, Sc at 2.26 Å"}, {"atom": "Sc64", "spin": 0.11, "from_the_added_atom_angstrom": 2.1, "bonds": "O at 2.07, O at 2.11, O at 2.11, C at 2.14, O at 2.15, O at 2.39 Å"}], "unpaired_electrons_tried_in_either_method": [1, 3], "starts": {"HSE06": 2, "r²SCAN": 24}, "largest_force_ev_per_angstrom": 0.017, "relaxed_positions_of_atoms_that_moved_over_0.15_angstrom": {"O1": [2.52, 1.97, 9.93], "O2": [1.79, 7.52, 6.13], "O6": [8.09, 1.7, 1.42], "O7": [5.14, 10.23, 2.13], "O10": [3.38, 4.17, 0.3], "O12": [4.15, 9.95, 10.23], "O13": [6.48, 4.13, 1.0], "O24": [7.5, 6.79, 0.57], "O27": [9.49, 1.15, 9.95], "O32": [4.66, 6.81, 0.59], "O44": [6.33, 7.85, 2.53], "O49": [-0.06, 3.24, 9.19], "O55": [1.56, 8.07, 0.8], "Sc65": [5.66, 8.67, 0.7], "Sc68": [5.83, 5.89, 2.02], "Sc70": [3.5, 0.5, 0.59], "Sc74": [6.12, 1.48, 1.97], "Sc76": [2.51, 6.36, 4.06], "Sc77": [10.19, 2.79, -0.04], "Sc80": [5.47, 9.12, 3.89], "Sc87": [2.65, 6.33, 0.51], "Sc94": [3.37, 1.48, 4.19], "Sc103": [1.2, 0.87, 6.81], "C105": [1.9, 0.84, 9.58]}}, {"charge": "0", "unpaired_electrons": 0, "carriers": "on or beside the defect", "formation_energy_in_r2scan_ev": 8.67, "bonds_of_the_added_C": "O at 1.49, Sc at 2.17, Sc at 2.22, Sc at 2.26, Sc at 2.30 Å", "new_bonds_between_anions": ["O55–C105 at 1.49 Å"], "other_minima": [{"uncorrected_energy_over_this_in_hse06_ev": 0.64, "unpaired_electrons": 2}], "unpaired_electrons_tried_in_either_method": [0, 2], "starts": {"HSE06": 2, "r²SCAN": 25}, "largest_force_ev_per_angstrom": 0.044, "relaxed_positions_of_atoms_that_moved_over_0.15_angstrom": {"O1": [2.92, 2.88, 10.77], "O2": [1.8, 7.53, 6.09], "O3": [9.3, 9.27, 2.38], "O4": [3.06, 7.25, 9.38], "O6": [8.19, 1.72, 1.49], "O7": [5.07, 10.39, 2.14], "O9": [8.8, 3.72, 8.81], "O12": [4.14, 10.12, 10.1], "O18": [2.46, 1.22, 2.26], "O22": [0.67, 3.18, 1.72], "O27": [9.07, 1.13, 9.81], "O29": [1.05, 5.5, 10.39], "O31": [0.59, 8.02, 8.73], "O32": [4.36, 7.45, 1.41], "O33": [9.94, 8.86, -0.23], "O34": [9.15, 7.54, 4.14], "O39": [1.32, 8.29, 3.64], "O40": [10.8, 0.64, 1.11], "O41": [9.78, 6.8, 6.5], "O42": [10.51, 6.78, 1.57], "O44": [6.61, 8.09, 2.45], "O49": [0.25, 2.46, 9.57], "O50": [5.79, 4.54, 6.14], "O53": [9.88, 3.69, 3.55], "O55": [1.68, 8.17, 0.52], "O56": [7.59, 5.54, 3.22], "O58": [8.55, 4.5, 6.25], "O59": [4.77, 5.46, 3.59], "O62": [7.04, 10.15, 4.75], "Sc63": [2.4, 9.15, 9.17], "Sc64": [-0.13, 10.88, 10.25], "Sc65": [5.53, 8.88, 0.77], "Sc69": [2.33, 6.38, 7.58], "Sc70": [3.51, 0.56, 0.67], "Sc77": [10.22, 2.5, 0.2], "Sc80": [5.5, 9.09, 3.84], "Sc83": [1.68, 3.86, 9.35], "Sc85": [0.01, 7.51, 5.11], "Sc87": [2.89, 6.42, 0.54], "Sc89": [0.32, 8.94, 1.94], "Sc91": [-0.15, 7.16, 10.43], "Sc98": [9.86, 5.23, 7.68], "Sc99": [8.53, 7.31, 2.26], "Sc100": [8.13, 6.2, 5.18], "Sc104": [0.54, 1.6, 3.12], "C105": [1.66, -0.8, 10.98]}}, {"charge": "−1", "unpaired_electrons": 1, "carriers": "on or beside the defect", "formation_energy_in_r2scan_ev": 11.35, "correction_included_in_hse06_ev": 0.07, "bonds_of_the_added_C": "Sc at 2.17, Sc at 2.21, Sc at 2.39, Sc at 2.46, Sc at 2.52 Å", "atoms_with_most_spin": [{"atom": "C105", "spin": 0.76}], "unpaired_electrons_tried_in_either_method": [1], "starts": {"HSE06": 1, "r²SCAN": 23}, "largest_force_ev_per_angstrom": 0.038, "relaxed_positions_of_atoms_that_moved_over_0.15_angstrom": {"O5": [10.48, 0.11, 7.71], "O9": [8.46, 3.55, 9.14], "O25": [2.45, 9.98, 7.25], "O27": [9.54, 1.09, 9.94], "O28": [2.35, 2.65, 7.04], "O49": [-0.16, 3.32, 9.22], "Sc83": [1.81, 3.42, 9.02], "Sc98": [10.04, 5.1, 7.98], "Sc103": [1.24, 0.86, 6.93], "C105": [1.79, 0.92, 9.33]}}, {"charge": "−2", "unpaired_electrons": 0, "lowest_of_the_charges_tried_at_fermi_levels": "above 3.48 eV", "formation_energy_in_r2scan_ev": 13.83, "correction_included_in_hse06_ev": 0.26, "bonds_of_the_added_C": "Sc at 2.11, Sc at 2.13, Sc at 2.17, Sc at 2.28, Sc at 2.64 Å", "unpaired_electrons_tried_in_either_method": [0], "starts": {"HSE06": 1, "r²SCAN": 9}, "largest_force_ev_per_angstrom": 0.044, "relaxed_positions_of_atoms_that_moved_over_0.15_angstrom": {"O1": [2.99, 3.12, 10.87], "O4": [3.06, 7.47, 9.27], "O5": [10.48, 0.17, 7.6], "O10": [4.57, 5.44, 0.19], "O16": [1.04, 5.64, 4.21], "O25": [2.49, 10.1, 7.19], "O27": [9.5, 1.15, 9.9], "O28": [2.31, 2.68, 7.03], "O29": [0.89, 6.01, 9.6], "O30": [2.03, 5.34, 1.81], "O31": [0.41, 8.77, 9.02], "O32": [4.02, 7.45, 1.62], "O34": [9.33, 6.81, 4.1], "O35": [3.14, 5.07, 6.05], "O37": [10.39, 9.04, 5.48], "O41": [9.64, 6.8, 6.71], "O45": [0.61, 5.28, 6.93], "O49": [-0.05, 3.4, 9.15], "O56": [7.2, 5.25, 3.31], "O59": [4.47, 5.39, 3.51], "Sc64": [-0.09, 10.55, 10.0], "Sc66": [9.02, 9.9, 4.41], "Sc67": [4.77, 6.3, 5.52], "Sc69": [2.21, 6.25, 7.72], "Sc73": [1.37, 4.03, 5.57], "Sc76": [2.72, 6.75, 3.26], "Sc77": [10.23, 2.74, -0.05], "Sc83": [1.91, 3.05, 9.1], "Sc85": [0.1, 7.1, 5.36], "Sc87": [2.73, 6.5, 0.25], "Sc91": [-0.27, 7.38, 10.45], "Sc98": [10.05, 5.18, 7.95], "Sc103": [1.25, 0.94, 6.84], "C105": [1.85, 0.91, 9.4]}}]}